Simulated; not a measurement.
{"formula": "ThO2", "space_group": "Fm-3m", "property": "an insulator's band gap by Slater's half-occupation idea, a semilocal stand-in for GW", "method": {"name": "the DFT-1/2 method, starting from the crystal as relaxed in r²SCAN", "program": "VASP 6.6.1; Quantum ESPRESSO 7.5 for the free atoms' tabulated potentials", "run_in": "PBEsol-1/2", "in_general": "Ferreira, Marques and Teles's method (2008) adds to PBEsol the change in an atom's potential on losing half an electron, cut off to give the widest gap. It is self-consistent, without spin–orbit coupling. Against Tran and Blaha's measured gaps (2017), ours average 0.3 eV too wide for 32 semiconductors (at worst 1.0), and too narrow for five wide-gap oxides (0.5), seven wide-gap halides (1.0), and copper(I) oxide and halides (0.9). Quantum ESPRESSO's atomic code gives that change in the potential, and VASP the levels. Our own scripts trim the change, add it to the PAW data, choose the shells and radii, and find the band edges.", "caveats": ["Its base functional and its rule for d shells were kept here partly because the alternatives overshot measured gaps further, and this crystal may have been among those compared."]}, "values": {"band_gap_in_PBEsol-1/2_in_eV": 6.71, "excess_of_the_least_direct_gap_over_the_band_gap_in_PBEsol-1/2_in_eV": 0.12}, "structure": {"cell": {"a": 5.602}, "sites": [["Th", "4a", 0, 0, 0], ["O", "8c", 0.25, 0.25, 0.25]], "relaxed_in": "r²SCAN", "starting_structure": "a measured one from the Crystallography Open Database"}, "notes_on_the_results": {"notes": ["Band gap in PBEsol-1/2, by VASP, on the structure that r²SCAN gave: 6.71 eV, indirect, from a point near k = (0.51, 0.51, 0) to a point near k = (0.67, 0.67, 0). At their nearest, the two edges' k-points lie 0.25 Å⁻¹ apart. The least direct gap is 6.83 eV, at a point near k = (0.6, 0.6, 0). Here k is in the reciprocal axes of the conventional cell.", "In plain PBEsol, the valence top's projection on the atoms' orbitals is 87% O p. Half an electron was taken from O 2p.", "The radius was scanned on a coarser k-mesh, where plain PBEsol gives a gap of 4.40 eV. With O 2p's potential cut off at 1.45, 1.70 and 1.98 Å, the gap is 6.61, 6.69 and 6.30 eV, so 1.61 Å was taken, at the peak of a curve through those.", "With the correction, the projection is 87% O p at the valence top, and 64% Th f and 25% Th d at the conduction bottom.", "Band gap in r²SCAN itself, by our DFT code in the ground state: 4.91 eV, indirect, from a point near k = (0.52, 0.52, 0) to a point near k = (0.66, 0.66, 0)."]}, "run_times": {"this_calculation": ["VASP, PBEsol-1/2 ground state and band-edge search, with the coarser runs that choose the correction (3 atoms, 6×6×6 k-mesh): 42 s on 16 vCPUs (AMD EPYC)."]}}